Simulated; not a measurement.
{"defect": "interstitial H", "place": "0.6 Å into the amorphous In₂O₃ from interface 1, amorphous In₂O₃ under amorphous HfO₂", "stack": "amorphous HfO₂ on amorphous In₂O₃", "series": ["interstitial H in a stack of amorphous HfO₂ on amorphous In₂O₃, by its depth at interface 1, amorphous In₂O₃ under amorphous HfO₂"], "model": "The clean cell has 250 atoms and is 11.0 × 11.0 Å in the plane. It repeats 14 Å of amorphous In₂O₃ and 12 Å of amorphous HfO₂, with no vacuum. The periodic stack has 14 Å of amorphous In₂O₃ and 12 Å of amorphous HfO₂, with two abrupt interfaces and no hydrogen. Both glasses were melted and quenched together, with walls to keep their cations from mixing, on the learned potential NEP89, and then annealed on the learned potential PET-MAD, while a restraint kept the layers from polarising along the normal. This one was chosen from 8 that r²SCAN relaxed, by their energies, gaps, built-in fields and odd coordinations. r²SCAN aged it by keeping whichever of 420 local disturbances lowered it without ordering the glass further, and relaxed its atoms and its period at a fixed area. It is one model of many possible local structures.", "method": "Plane-wave PAW DFT in our DFT code, with waves that fade out about a cutoff of 510 eV and end at 561, the one k-point (¼, ¼, ¼) and 0.01 eV of Gaussian smearing. The meta-GGA r²SCAN and the screened hybrid HSE06 each relaxed all the atoms, at a fixed lattice. The learned potential PET-MAD, which knows no charge, relaxed 70 starts near this site and proposed 30 forms. Rough neutral single points, and then the relaxed states' orbitals, suggested which charges could be stable with the Fermi level between about -0.3 and 3.6 eV on HSE06's scale below. No charge past ±4 was tried, nor past ±2 in a cell that differs from the clean one only by an O atom or an added H. r²SCAN relaxed the likeliest forms, and some that were built by rule, with the charge +1, 0 or −1. In each charge that it held, it also relaxed any new form among the lowest two that another learned potential found from those forms and 32 or more distortions. That search had two rounds, whose starts and forms are counted together, repeats included. The second had more and other distortions, and handed up to twice as many forms to r²SCAN. HSE06 relaxed the lowest of them and further starts, with the charge +1, 0 or −1. Each charge's lowest state was then solved again, in every functional, with a free spin and a search for lower electronic states. A charge counts only if it stays at the defect. Its periodic images are removed by this study's own solution of Komsa and Pasquarello's model, with a Gaussian charge and a fitted dipole between layers of calculated permittivity, lined up at the far atoms. As a check, HSE06 relaxed each state again in a cell of twice the area, without that search. A layer's band edges are calculated apart, in the same functional on a k-mesh, and lined up by the potential at its inner atoms. They are the bulk material's, and lack a thin layer's confinement, though a monolayer's are those of the lone sheet. A crystal's have r²SCAN's shift from spin–orbit coupling, which nothing else has, and a glass's lie in the tails of its bands. No energy has vibrations or temperature.", "known_errors": "Against 10 measured levels of dangling bonds at Si and SiC under SiO₂, HSE06 was 0.58 eV off on average (28% of the gap). That failed our check, as it did no better between like cases than predicting no change. On Si its +1/0 levels were on average 0.31 eV too low (28%), and its 0/−1 levels 0.13 eV too high (12%). On SiC those of a C adatom over a second-layer C, which may not be the measured centre, were 2.01 eV too high (62%). Against 46 measured levels of main-group defects in bulk crystals, placed in the middle of such stacks' channels, HSE06 gave a value for 43, and was 0.13 eV off on average (7% of the gap). That missed our marks, but beat predicting no change between like cases. Against 24 measured levels of transition metals placed likewise, HSE06 was 0.18 eV off on average (13% of the gap). That passed our check. Against 9 measured levels in insulators, which are less surely assigned, HSE06 gave a value for 7, and was 0.54 eV off on average (8% of the insulator's calculated gap), mostly too low. That missed our marks, but beat predicting no change between like cases. Against 36 measured valence offsets at insulators, HSE06 was 0.73 eV off on average (36% of their size), mostly too low. That missed our marks, but beat predicting no change between like cases. HSE06's isotropic hyperfine couplings were a median of 22% from 9 measured ones. That missed our marks, but beat predicting no change between like cases. A 4×4 k-mesh moved r²SCAN's formation energies of seven defects by up to 0.03 eV (about 1%) in a stack on Si that is 12 Å wide, and a Si vacancy's by 0.18 eV (about 5%) in one of 11 Å. The search for forms had one round unless the method says two, and it can miss a lower one, above all in a glass. After one round, a harder search put some charge over 0.1 eV lower in r²SCAN in 18 of 70 random defects, by 0.55 eV on average (19% of those formation energies) and up to 1.3. After two, a third round did so in 8 of 50 others, by 0.47 eV on average (23% of those formation energies) and up to 1.0. A state with fewer than two unpaired electrons had our DFT code's light search for lower electronic states, and its standard one lowered none of 180 such states. In 139 defects, VASP's r²SCAN levels on the same structures differed by 0.02 eV on average (0.8% of the first layer's HSE06 gap).", "notes": ["In charge +1 it lies 0.9 Å into the amorphous HfO₂ from interface 1, amorphous In₂O₃ under amorphous HfO₂.", "At a level outside the gap of amorphous In₂O₃, one of the two charges would in time give its carrier to those bands. It stays at the defect here, since this thin cell's gap is wider or its own atoms hold it.", "In the cell of twice the area, the stack rearranged far from the defect in charge −1, so that gives no check."], "conventions": "Edges, levels and orbitals count from each functional's own valence edge of amorphous In₂O₃, where that layer comes nearest to the defect. A formation energy has the Fermi level there, and exchanges atoms with H₂ molecules. Atoms keep their numbers in the clean stack. The near atoms' places count from the defect's centre, with z across the layers. Each is at its periodic image nearest that, so a bond may cross the cell's edge. An IAO charge is an atom's charge in our DFT code's intrinsic atomic orbitals. A distortion includes any shift of whole layers against each other, which so small a cell can exaggerate.", "band_edges_eV": {"HSE06": {"amorphous In₂O₃": {"valence": 0.0, "conduction": 2.04}, "amorphous HfO₂": {"valence": -0.29, "conduction": 5.27}}, "HISS": {"amorphous In₂O₃": {"valence": 0.0, "conduction": 2.96}, "amorphous HfO₂": {"valence": -0.31, "conduction": 6.04}}, "TASK": {"amorphous In₂O₃": {"valence": 0.0, "conduction": 2.02}, "amorphous HfO₂": {"valence": -0.29, "conduction": 5.03}}, "r²SCAN": {"amorphous In₂O₃": {"valence": 0.0, "conduction": 1.12}, "amorphous HfO₂": {"valence": -0.29, "conduction": 4.16}}}, "lowest held charges as the Fermi level rises through the gap of amorphous In₂O₃": {"HSE06": ["+1"], "HISS": ["+1"], "TASK": ["+1"], "r²SCAN": ["+1"]}, "charge_transition_levels": [{"charges": "+1/0", "eV": {"HSE06": 5.48, "HISS": 6.15, "TASK": 4.9, "r²SCAN": 4.49}, "against amorphous In₂O₃": {"over the conduction edge": ["HSE06", "HISS", "TASK", "r²SCAN"]}, "in_HSE06": {"both_charges_can_be_the_lowest": false, "mass_weighted_distortion_angstrom_root_u": 5.1, "note": "The two charges differ in their bonds, so the distortion and any relaxation energy include that rebonding, which may have a barrier.", "from the edges of amorphous In₂O₃, eV": {"over_valence": 5.48, "under_conduction": -3.44}, "from the edges of amorphous HfO₂, eV": {"over_valence": 5.77, "under_conduction": -0.21}, "at the fixed atoms of charge 0": {"vertical_level_eV": 0.39, "relaxation_energy_eV": 5.09}, "eV in a cell of twice the area": 5.46}}, {"charges": "+1/−1", "eV": {"HSE06": 3.27, "HISS": 3.73, "TASK": 2.78, "r²SCAN": 2.53}, "against amorphous In₂O₃": {"over the conduction edge": ["HSE06", "HISS", "TASK", "r²SCAN"]}, "in_HSE06": {"both_charges_can_be_the_lowest": true, "note": "The two charges differ in their bonds, so the distortion and any relaxation energy include that rebonding, which may have a barrier.", "from the edges of amorphous In₂O₃, eV": {"over_valence": 3.27, "under_conduction": -1.23}, "from the edges of amorphous HfO₂, eV": {"over_valence": 3.56, "under_conduction": 2.0}}}, {"charges": "0/−1", "eV": {"HSE06": 1.06, "HISS": 1.31, "TASK": 0.66, "r²SCAN": 0.56}, "against amorphous In₂O₃": {"in the gap": ["HSE06", "HISS", "TASK", "r²SCAN"]}, "in_HSE06": {"both_charges_can_be_the_lowest": false, "note": "The two charges differ in their bonds, so the distortion and any relaxation energy include that rebonding, which may have a barrier.", "from the edges of amorphous In₂O₃, eV": {"over_valence": 1.06, "under_conduction": 0.98}, "from the edges of amorphous HfO₂, eV": {"over_valence": 1.35, "under_conduction": 4.21}}}], "U = E(q+1) + E(q−1) − 2E(q), in eV, by q": {"0": {"HSE06": -4.42, "HISS": -4.84, "TASK": -4.24, "r²SCAN": -3.92}}, "charge_states": [{"charge": "+1", "formation_energy_eV": {"HSE06": -3.04, "HISS": -3.62, "r²SCAN": -2.21}, "in_HSE06": {"net_spin_moment_mu_B": 0, "atoms": [{"atom": "H251", "bonds_angstrom": {"O190": 0.972}, "iao_charge": 0.38}], "new_bonds_angstrom": {"O190–H251": 0.97}, "largest_move_of_a_host_atom_angstrom": {"within 5 Å": 0.19, "beyond": 0.09}, "included_correction_for_periodic_images_eV": 0.05, "near_atoms_angstrom": {"O203": [-1.02, -0.41, 1.11], "H251": [-0.18, 1.28, 1.44], "In17": [-1.6, -1.44, -0.64], "In3": [0.14, 1.65, -1.71], "O113": [2.15, -0.86, 0.6], "O237": [1.14, 2.11, 0.06], "Hf156": [0.58, -1.45, 1.94], "O120": [-1.38, 0.21, -2.14], "O185": [-1.71, 2.1, -0.28], "O190": [-0.63, 1.86, 2.08], "In21": [1.82, -1.52, -1.64], "O220": [1.74, 0.51, -2.26], "O225": [-0.15, -2.21, -2.03], "O126": [-0.29, -2.93, 0.69], "O243": [1.42, 0.3, 2.71], "Hf139": [2.67, 1.14, 1.11], "Hf147": [-2.56, 1.04, 1.51]}}, "change of HSE06's formation energy in a cell of twice the area, eV": 0.02, "higher_forms_without_the_electronic_search": {"HSE06": [{"eV_higher": 0.08, "net_spin_moment_mu_B": 0, "new_bonds_angstrom": {"O237–H251": 0.97}}], "r²SCAN": [{"eV_higher": 0.04, "net_spin_moment_mu_B": 0, "new_bonds_angstrom": {"Hf139–O250": 2.59, "O237–H251": 0.97}}, {"eV_higher": 0.12, "net_spin_moment_mu_B": 0, "new_bonds_angstrom": {"In2–O216": 2.35, "In8–O64": 2.36, "In17–O57": 2.49, "In38–O225": 2.29, "In48–O122": 2.43, "O203–H251": 0.98}, "broken_bonds_angstrom": {"In2–O79": 2.97, "In8–O239": 3.08, "In46–O225": 3.52}}, {"eV_higher": 0.18, "net_spin_moment_mu_B": 0, "new_bonds_angstrom": {"Hf139–O250": 2.47, "O237–H251": 0.99}}, {"eV_higher": 0.7, "net_spin_moment_mu_B": 0, "new_bonds_angstrom": {"O113–H251": 0.98, "Hf139–O250": 2.5}, "broken_bonds_angstrom": {"O113–Hf142": 3.26}}, {"eV_higher": 0.73, "net_spin_moment_mu_B": 0, "new_bonds_angstrom": {"O113–H251": 0.99}, "broken_bonds_angstrom": {"In21–O113": 2.67}}]}}, {"charge": "0", "formation_energy_eV": {"HSE06": 2.44, "HISS": 2.53, "r²SCAN": 2.28}, "in_HSE06": {"net_spin_moment_mu_B": 1, "atoms": [{"atom": "H251", "bonds_angstrom": {}, "iao_charge": 0.01}, {"atom": "O203", "bonds_angstrom": {"Hf156": 2.096, "Hf147": 2.138, "In17": 2.147}, "bond_angles_degrees": [108.0, 108.3, 143.3], "iao_charge": -0.73, "iao_charge_in_the_clean_stack": -0.79}], "largest_move_of_a_host_atom_angstrom": {"within 5 Å": 0.1, "beyond": 0.06}, "hirshfeld_spins": {"H251": 0.35, "O203": 0.26, "In3": 0.07}, "hyperfine_couplings_MHz": [{"atom": "H251", "isotope": "H-1", "isotropic": 902.0, "principal_values": [897.2, 902.5, 906.3]}, {"atom": "O203", "isotope": "O-17", "isotropic": -116.9, "principal_values": [-206.9, -72.0, -71.7]}, {"atom": "In17", "isotope": "In-115", "isotropic": -80.0, "principal_values": [-86.6, -81.8, -71.7]}, {"atom": "In3", "isotope": "In-115", "isotropic": -36.1, "principal_values": [-47.9, -46.1, -14.2]}], "localised_orbitals": [{"eV": 0.82, "spin": "up", "filling": 1.0, "share_on_the_near_atoms": 0.9, "largest_shares": {"H251": 0.39, "O203": 0.25}}, {"eV": 3.53, "spin": "down", "filling": 0.0, "share_on_the_near_atoms": 0.65, "largest_shares": {"H251": 0.26, "O203": 0.14}}], "included_correction_for_periodic_images_eV": 0.0, "near_atoms_angstrom": {"H251": [0.0, 0.0, 0.0], "O203": [-1.09, -0.51, 1.22], "In17": [-1.59, -1.42, -0.66], "In3": [0.17, 1.61, -1.69], "O113": [2.24, -0.86, 0.63], "Hf156": [0.64, -1.45, 1.95], "O237": [1.3, 2.2, -0.04], "O120": [-1.41, 0.22, -2.19], "O185": [-1.65, 2.12, -0.29], "In21": [1.82, -1.51, -1.62], "O190": [-0.64, 1.92, 2.13], "O220": [1.77, 0.49, -2.32], "O225": [-0.16, -2.2, -2.06], "O126": [-0.24, -2.96, 0.66], "Hf147": [-2.42, 1.13, 1.55], "O243": [1.48, 0.28, 2.73], "Hf139": [2.68, 1.18, 1.13]}}, "change of HSE06's formation energy in a cell of twice the area, eV": 0.0}, {"charge": "−1", "formation_energy_eV": {"HSE06": 3.5, "HISS": 3.84, "r²SCAN": 2.84}, "in_HSE06": {"net_spin_moment_mu_B": 0, "atoms": [{"atom": "H251", "bonds_angstrom": {"In17": 1.918, "Hf156": 2.337, "Hf147": 2.465}, "bond_angles_degrees": [94.0, 98.3, 102.9], "iao_charge": -0.24}, {"atom": "In13", "bonds_angstrom": {"O60": 2.078, "O185": 2.093, "O84": 2.093, "O56": 2.104, "O174": 2.136}, "iao_charge": 1.18, "iao_charge_in_the_clean_stack": 1.19}, {"atom": "O90", "bonds_angstrom": {"In38": 2.08, "In1": 2.14, "Hf146": 2.163}, "bond_angles_degrees": [105.0, 108.4, 110.2], "iao_charge": -0.83, "iao_charge_in_the_clean_stack": -0.81}, {"atom": "In17", "bonds_angstrom": {"H251": 1.918, "O91": 2.122, "O225": 2.145, "O102": 2.184, "O126": 2.185, "O120": 2.266}, "iao_charge": 1.06, "iao_charge_in_the_clean_stack": 1.19}, {"atom": "O203", "bonds_angstrom": {"Hf147": 2.057, "Hf144": 2.071, "Hf156": 2.106}, "bond_angles_degrees": [110.6, 121.5, 127.7], "iao_charge": -0.75, "iao_charge_in_the_clean_stack": -0.79}, {"atom": "In24", "bonds_angstrom": {"O107": 2.047, "O202": 2.077, "O84": 2.133, "O68": 2.186, "O61": 2.39}, "iao_charge": 1.21, "iao_charge_in_the_clean_stack": 1.22}, {"atom": "O174", "bonds_angstrom": {"Hf166": 2.096, "In13": 2.136, "Hf147": 2.143}, "bond_angles_degrees": [96.6, 106.4, 131.3], "iao_charge": -0.81, "iao_charge_in_the_clean_stack": -0.8}, {"atom": "O129", "bonds_angstrom": {"Hf169": 2.022, "Hf131": 2.113, "Hf166": 2.136}, "bond_angles_degrees": [106.2, 107.2, 126.7], "iao_charge": -0.76, "iao_charge_in_the_clean_stack": -0.78}], "new_bonds_angstrom": {"In13–O174": 2.14, "In17–H251": 1.92, "In29–O116": 2.45, "Hf144–O203": 2.07, "Hf147–H251": 2.46, "Hf156–H251": 2.34}, "broken_bonds_angstrom": {"In13–O90": 3.23, "In17–O203": 2.95, "In24–O174": 3.05, "O129–Hf147": 3.31, "Hf144–O188": 3.23, "Hf166–O197": 2.95}, "largest_move_of_a_host_atom_angstrom": {"within 5 Å": 1.25, "beyond": 0.77}, "localised_orbitals": [{"eV": 0.14, "spin": "both", "filling": 1.0, "share_on_the_near_atoms": 0.63, "largest_shares": {"H251": 0.23, "O126": 0.1, "O203": 0.05, "O250": 0.05}}], "included_correction_for_periodic_images_eV": 0.0, "near_atoms_angstrom": {"H251": [-0.4, -0.22, 0.21], "In17": [-1.45, -1.52, -0.73], "In3": [0.12, 1.54, -1.71], "O237": [1.23, 2.11, -0.05], "O113": [2.19, -0.91, 0.62], "Hf156": [0.55, -1.47, 1.95], "O185": [-1.69, 1.97, -0.33], "O120": [-1.43, 0.16, -2.25], "Hf147": [-2.32, 0.71, 1.45], "O203": [-1.5, -1.03, 2.18], "O220": [1.75, 0.41, -2.28], "O126": [-0.31, -2.83, 0.6], "O190": [-0.81, 1.84, 2.13], "In21": [1.84, -1.6, -1.64], "O243": [1.39, 0.3, 2.66], "Hf139": [2.64, 1.12, 1.15], "O225": [-0.12, -2.23, -2.25], "O102": [-3.22, -0.36, -0.16], "O91": [-2.52, -3.34, -0.9], "O107": [3.95, 1.73, -0.4], "In13": [-2.74, 3.66, 0.32], "O174": [-3.81, 2.24, 1.49], "Hf146": [-1.59, -4.36, 0.85], "Hf144": [-2.9, -2.1, 3.27], "O56": [-1.3, 4.59, 1.54], "In1": [-1.38, -4.15, -2.55], "In38": [1.45, -4.9, -0.69], "O84": [-3.95, 3.2, -1.32], "O90": [-0.6, -5.23, -0.87], "O129": [-2.67, 2.98, 3.83], "In24": [5.12, 3.41, -0.43], "Hf169": [-2.81, 1.67, 5.36], "O61": [4.84, 3.03, -2.77], "O60": [-3.51, -5.41, 0.36], "Hf131": [-1.74, 4.88, 3.87], "Hf166": [-4.65, 3.31, 3.09], "O68": [5.16, 4.39, 1.52], "O202": [4.81, 5.32, -1.18]}}, "higher_forms_without_the_electronic_search": {"HSE06": [{"eV_higher": 0.2, "net_spin_moment_mu_B": 0, "new_bonds_angstrom": {"In8–O64": 2.31, "In12–H251": 1.83, "In13–O174": 2.43, "In17–O57": 2.34, "In38–O225": 2.12, "In46–O220": 2.16, "Hf139–O250": 2.52}, "broken_bonds_angstrom": {"In8–O239": 3.09, "In12–O220": 3.38, "In17–O126": 2.86, "In17–O225": 2.84, "In46–O225": 3.4}}], "r²SCAN": [{"eV_higher": 0.24, "net_spin_moment_mu_B": 0, "new_bonds_angstrom": {"In17–H251": 2.02, "In21–H251": 1.97}}, {"eV_higher": 1.0, "net_spin_moment_mu_B": 0, "new_bonds_angstrom": {"Hf139–H251": 2.27, "Hf142–H251": 1.94, "Hf156–H251": 2.09}, "broken_bonds_angstrom": {"O113–Hf142": 3.85}}]}}], "agreement_of_the_functionals": {"formation_energies_of_one_sign": "3 of 3"}, "run_times": ["r²SCAN relaxation in our DFT code, 30 runs (250 to 251 atoms): 114 to 1,790 s each on 16 vCPUs (AMD EPYC, AMD EPYC 9755, Intel Xeon).", "search of the defect's forms with the learned potential PET-MAD, 2 runs (251 atoms): 303 to 430 s each on 16 vCPUs (AMD EPYC, Intel Xeon).", "r²SCAN single point with a search for lower states in our DFT code, 5 runs (250 to 251 atoms): 163 to 202 s each on 32 vCPUs (AMD EPYC).", "r²SCAN rough single points on the proposed forms in our DFT code, 8 runs (251 atoms): 111 to 251 s each on 16 vCPUs (AMD EPYC, Intel Xeon).", "r²SCAN relaxation in our DFT code, 2 runs (251 atoms): 19 to 20 s each on one H100.", "relaxations with a learned potential, and not DFT, 6 runs (251 atoms): 10 to 16 s each on one shared H100.", "HSE06 relaxation in our DFT code (250 atoms): 29 s on one H200.", "HSE06 single point with a search for lower states in our DFT code (250 atoms): 55 s on one H200.", "HSE06 relaxation in our DFT code, 8 runs (251 to 501 atoms): 24 to 101 s each on one H100.", "HSE06 single point with a search for lower states in our DFT code, 5 runs (251 atoms): 1,320 to 12,314 s each on 32 vCPUs (AMD EPYC, Intel Xeon).", "HISS single point with a search for lower states in our DFT code, 3 runs (251 atoms): 1,476 to 1,616 s each on 32 vCPUs (AMD EPYC).", "HISS single point with a search for lower states in our DFT code (250 atoms): 83 s on one H200.", "TASK single point with a search for lower states in our DFT code, 4 runs (250 to 251 atoms): 154 to 256 s each on 32 vCPUs (AMD EPYC, Intel Xeon).", "HSE06 relaxation in our DFT code (500 atoms): 877 s on 60 vCPUs (Intel Xeon)."]}